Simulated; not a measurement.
{"material": "amorphous In₇₈Ga₁₃Hf₉ oxide", "nominal_atomic_percent": {"Ga": 5.11, "Hf": 3.54, "In": 30.65, "O": 60.71}, "how_its_cells_were_made": "The learned potential PET-MAD-S 1.6 cooled 6 melts of about 100 atoms (starting temperature 3000 to 3400 K) at 66 to 680 K/ps, with its pressure corrected to DFT's, to 45% of their starting temperature, and then to 300 K in a few ps. VASP, in r²SCAN+rVV10 without spin, then relaxed each glass's atoms and volume at 0 K. Springs kept the hot anions from pairing. So fast a quench leaves more disorder than a real glass has, and the composition may really crystallise or unmix.", "cell": "Number 2 of 6. One cell's values scatter about the glass's.", "atoms_in_the_cell": {"Ga": 5, "Hf": 3, "In": 31, "O": 60}, "structure": {"method": "A learned potential's quench, last relaxed in r²SCAN+rVV10 by our DFT code.", "cubic_cell_side_angstrom": 10.936, "positions_angstrom": {"Ga": [[1.91, 1.8, 7.7], [2.29, 9.18, 5.61], [10.64, 7.83, 7.29], [5.45, 8.47, 10.74], [8.44, 1.34, 3.58]], "Hf": [[6.14, 2.6, 6.47], [5.84, 2.99, 2.97], [2.71, 3.34, 4.59]], "In": [[6.62, 8.86, 2.99], [8.32, 3.43, 0.58], [3.56, 8.17, 2.9], [0.93, 2.95, 10.36], [5.55, 5.48, 8.69], [5.1, 0.22, 4.41], [8.4, 2.94, 8.61], [10.12, 9.37, 3.66], [2.84, 5.12, 1.13], [0.16, 10.4, 8.7], [1.94, 0.07, 2.93], [0.17, 3.43, 2.71], [5.57, 8.34, 6.29], [8.31, 6.21, 6.58], [6.09, 5.8, 0.86], [0.15, 1.18, 5.39], [2.66, 8.1, 8.59], [8.0, 10.53, 6.49], [6.65, 0.49, 0.63], [9.88, 0.49, 0.55], [0.95, 8.48, 0.91], [4.82, 2.87, 10.18], [8.16, 8.69, 9.32], [2.84, 0.17, 10.59], [8.52, 4.21, 4.49], [5.5, 5.7, 4.73], [10.58, 5.86, 9.77], [4.81, 10.69, 8.19], [9.42, 6.66, 2.07], [2.31, 5.08, 7.27], [0.75, 6.28, 4.41]], "O": [[3.77, 9.14, 6.88], [6.63, 9.49, 7.84], [8.25, 1.62, 10.4], [5.11, 0.78, 10.02], [1.2, 4.57, 5.56], [7.62, 1.5, 7.29], [3.4, 9.98, 4.17], [6.64, 9.68, 5.07], [0.71, 0.87, 10.28], [1.2, 8.99, 7.19], [1.46, 9.16, 9.93], [5.18, 4.88, 2.64], [10.14, 5.13, 3.37], [4.15, 9.19, 9.71], [1.03, 4.88, 0.19], [2.79, 9.91, 1.42], [6.34, 7.02, 9.94], [0.12, 10.28, 1.96], [0.22, 7.69, 2.91], [2.05, 4.47, 2.97], [3.89, 4.59, 5.61], [5.03, 0.95, 6.44], [7.67, 6.12, 4.55], [5.96, 2.49, 1.05], [3.67, 6.34, 8.17], [9.94, 3.89, 9.6], [2.79, 0.42, 8.48], [5.17, 7.68, 4.22], [0.91, 6.55, 8.2], [0.11, 1.19, 7.48], [8.53, 8.37, 2.8], [2.58, 7.15, 1.41], [2.4, 7.53, 4.73], [6.96, 9.48, 10.88], [9.14, 6.96, 8.41], [7.91, 3.13, 2.71], [6.21, 6.45, 6.86], [5.62, 10.57, 2.4], [8.07, 5.43, 1.14], [8.36, 0.39, 2.03], [10.31, 2.6, 1.07], [9.47, 9.4, 7.47], [5.17, 3.44, 8.01], [5.37, 7.74, 1.53], [10.25, 7.29, 0.26], [9.24, 0.01, 4.79], [2.18, 1.93, 5.91], [8.18, 4.1, 6.77], [6.94, 4.06, 9.81], [9.62, 9.92, 10.1], [9.78, 2.51, 4.36], [2.93, 2.34, 0.15], [4.46, 4.93, 10.75], [6.34, 3.82, 4.87], [0.9, 10.21, 4.72], [1.32, 1.9, 3.53], [1.95, 3.43, 8.5], [4.18, 2.15, 3.75], [10.13, 7.07, 5.71], [6.78, 1.51, 4.41]]}}, "density": {"method": "The volume that VASP's r²SCAN+rVV10 gave after the learned potential's quench.", "known_error": "It was 4% from the measured density (root mean square) in 45 oxide glasses and dense films.", "g_per_cm3": 6.86}, "thermal_conductivity": {"method": "Calculated by the harmonic theory of Allen and Feldman, in r²SCAN+rVV10 without spin, by our plane-wave PAW DFT code. That relaxed the cell's atoms again at its volume, to 0.003 eV/Å, and found its force constants by perturbation theory, at 500 eV and Γ. They were interpolated to 4×4×4 wavevectors, with the long-ranged forces of the Born charges. A mode's diffusivity sums its couplings to the others by the heat flux, and we gave that sum's delta function a Gaussian's standard deviation of 1 meV, which is four spacings of the lower half of the modes. The modes have Bose–Einstein statistics, and the structure is frozen at every temperature. Anharmonicity, the long free paths of sound waves, any electrons' heat and a film's interfaces are left out.", "known_error": "It usually reads low, and it failed its check on films. For about 55 bulk oxide glasses at room temperature, it gave a median 0.8 of the measured value, and 0.65 to 1.1 for eight in ten. About a quarter of those were measured as diffusivities, which we multiplied by our own heat capacities. For 19 oxide and nitride films the median was 0.8 too, but that range was 0.5 to 1.6, and it predicted the changes between one laboratory's films no better than assuming none. In–Zn and In–Ga–Zn oxides read 0.45 to 0.75, and no oxide of Hf or Zr could be checked. Other temperatures are nearly unchecked, and the cold values can be much lower still, as Si₃N₄'s was at 100 K.", "at_300_k_w_per_m_k": 0.765, "along_x_y_and_z_at_300_k_w_per_m_k": [0.764, 0.781, 0.751], "by_temperature_w_per_m_k": {"100 K": 0.424, "150 K": 0.56, "200 K": 0.655, "250 K": 0.72, "300 K": 0.765, "400 K": 0.819, "500 K": 0.849, "600 K": 0.866}}, "dielectric_response": {"method": "Perturbation theory in r²SCAN+rVV10 by our DFT code, on a shifted 2×2×2 mesh, with the ions' part from the harmonic modes at Γ. One soft mode can dominate that part in a cell.", "known_error": "These weren't themselves checked against measurements. In 356 oxide cells both constants were a median 2% above those of a method in VASP, whose static constant erred by about 25% against measured oxides. That one was 1.6 to 1.8 times too high for five of nine films with much La or Zr, and only 0.4 to 0.6 of the four highest measured constants, those of Nb₂O₅, SrTa₂O₆, LaLuO₃ and a bismuth borate.", "electronic_dielectric_constant": 4.34, "static_dielectric_constant": 15.4, "mean_born_charges_e": {"Ga": 2.9, "Hf": 4.71, "In": 3.28, "O": -2.17}}, "notes_on_the_results": {"remarks": ["2 of the 6 melts showed Bragg peaks at first, and ended amorphous only when cooled again, faster."]}, "run_times": ["r²SCAN+rVV10 relaxation, perturbation theory with a field and Allen–Feldman sums in our DFT code (99 atoms): 718 s on 16 vCPUs (AMD EPYC)."]}